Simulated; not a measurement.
{"formula": "NiMn2I6", "space_group": "C2/m", "property": "magnetic ground state among collinear orders", "method": {"name": "r²SCAN+U+rVV10 (U = 2.4 eV on Ni and 1.7 eV on Mn)", "program": "dft", "known_error": "On oxides and halides with a U in our tests, it told rightly whether a magnet has a net moment or is an antiferromagnet in 158 of 184, missed measured ordered moments by 0.3 μB on average, and gave an order to 10 of 11 that really have none. Its competing phases and elements may have used any of our builds. Put on one zero, their energies agreed within 0.13 meV per atom in nine of ten, but about one magnetic run in fifty ended in another state."}, "notes": ["The moments are spins alone, and a site's is that within a sphere whose radius is about 0.4 of its atom's shortest bond.", "A label such as I2 counts that element's sites, in the structure's order.", "The values with spin–orbit coupling rest on a further run, with no atom moved and the spins started along c. All the others leave it out.", "In our tests on five chlorides and bromides, the gap in r²SCAN with a U was up to 1.5 eV too narrow."], "caution": "Some of these results are doubtful; see the notes after them.", "values": {"magnetic_order": "ferrimagnetic", "kind_of_order_is_decided_in_this_method": false, "net_moment_μB_per_formula_unit": 8.0, "magnetisation_T": 0.32, "site_moments_μB": {"Ni": -1.54, "Mn": 4.61, "I2": 0.05, "I3": -0.08}, "with_spin_orbit": {"sizes_of_spin_moments_μB": {"Ni": 1.53, "Mn": 4.61}, "net_spin_moment_μB_per_formula_unit": 8.01}, "without_it_on_the_same_k_points": {"sizes_of_spin_moments_μB": {"Ni": 1.54, "Mn": 4.61}, "net_spin_moment_μB_per_formula_unit": 8.0}, "list_of_orders": [{"order": "the ground state's order (spins opposed in all of the Mn–Ni pairs at 4.07 Å, none of the Mn–Mn pairs at 4.11 Å, all of the Mn–Ni pairs at 7.20 Å and none of the Mn–Mn pairs at 7.21 Å)", "energy_meV_per_magnetic_atom": -3.7}, {"order": "spins opposed in half of the Mn–Ni pairs at 4.07 Å, none of the Mn–Mn pairs at 4.11 Å, half of the Mn–Ni pairs at 7.20 Å and 2/3 of the Mn–Mn pairs at 7.21 Å", "energy_meV_per_magnetic_atom": -3.7}, {"order": "spins opposed in all of the Mn–Ni pairs at 4.07 Å, none of the Mn–Mn pairs at 4.11 Å, none of the Mn–Ni pairs at 7.20 Å and all of the Mn–Mn pairs at 7.21 Å", "energy_meV_per_magnetic_atom": -3.6}, {"order": "parallel spins", "energy_meV_per_magnetic_atom": 0}]}, "structure": {"cell": {"a": 17.928, "b": 4.071, "c": 8.326, "beta": 104.32}, "sites": [["Ni", "2a", 0, 0, 0], ["Mn", "4i", 0.3338, 0, 0.6685], ["I", "4i", 0.1609, 0, 0.0821], ["I", "4i", 0.1663, 0, 0.5804], ["I", "4i", 0.5001, 0, 0.77]], "relaxed_in": "r²SCAN+U+rVV10 (U = 2.4 eV on Ni and 1.7 eV on Mn)", "starting_structure": "a calculated one from the Alexandria database"}, "ground_state": {"method": "r²SCAN+U+rVV10", "program": "dft", "energy_above_hull_meV_per_atom": 10}, "notes_on_the_results": {"notes": ["By their coarse meshes of k-points, the list's energies can be several meV off.", "The magnetic order is undecided, since the lowest states are too close to rank with confidence. One of them has opposed spins and no net moment, and the values are for another. Spins are opposed in all of the Mn–Ni pairs at 4.07 Å and in none of the Ni–Ni pairs at 4.07 Å.", "This is the lowest state found from 23 collinear starts. The list's distances and energies, per Ni or Mn atom, are from rougher runs with fewer k-points, on the structure relaxed from parallel spins. With the two compared states relaxed and with the full k-points, this state lies 3.8 meV per Ni or Mn atom below parallel spins. The gap depends on the order: in r²SCAN+U+rVV10 and on the same k-points, another state, with opposed spins and no net moment, has a gap that is 0.10 eV wider. The list leaves out further states, from −3.4 up."]}}